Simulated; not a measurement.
{"formula": "YPSe2S2", "space_group": "P-1", "property": "lattice thermal conductivity", "of": {"temperature_K": 300}, "method": {"name": "the phonons' Boltzmann equation with three-phonon, four-phonon and isotope scattering, and wave-like tunnelling between branches, on forces from r²SCAN+rVV10", "program": "The DFT code, phono3py 4.13 and FourPhonon 1.3, with our own scripts for the force constants", "known_error": "In our test of r²SCAN+rVV10 near 300 K on 14 crystals of layers or chains, and none of molecules, it was typically a factor of 1.4 from the measured value, and mostly too high."}, "notes": ["Se and S are ordered here on sites with like surroundings, over which a real sample may mix them at random. The conductivity is the ordered model's. Scattering by disorder is left out, so the disordered alloy's may be several times lower, above all where it mixes unlike masses.", "The conductivity is a mean over directions, for the perfect lattice as it is at 0 K, whether or not that survives to this temperature.", "The force constants were fitted to the forces in 142 randomly displaced supercells, with Born charges found by perturbation theory with r²SCAN.", "Across weak bonds the value is the least sure: in three layered crystals, other random supercells moved it by 11 to 24%, and the ratio of the best direction to the worst by up to 37%.", "The strongest bonds set the cubic forces' share, which says little of a loosely held atom.", "The carriers' medians are weighted by the heat that each mode carries, and that of the free path needn't be the product of the other two. These medians follow whichever modes still carry the heat, so more scattering can raise them.", "The carriers' speed along a direction is only its part that way, and the figures that name no direction are of the mean.", "Branches are counted from the lowest at each wavevector.", "The phonons' mesh has 729 wavevectors, and a listed mode's share of the heat is that of all its equivalent wavevectors together. The modes nearest Γ also stand for the longer waves that the mesh misses, so their shares, and those of the lowest frequencies, depend on the mesh.", "Tunnelling between branches is in the conductivity, and is left out of the shares of the heat and of the medians.", "An element's sites are numbered in the order in which the structure lists them.", "Wavevectors q are in the reciprocal axes of the conventional cell.", "The remaining notes are on the crystal's structure and ground state.", "The gap in r²SCAN+rVV10 is typically 20 to 30% too narrow, by our tests."], "structure": {"cell": {"a": 6.524, "b": 6.733, "c": 6.853, "alpha": 86.01, "beta": 87.14, "gamma": 84.84}, "sites": [["Y", "2i", 0.2068, 0.2064, 0.0664], ["P", "2i", 0.3038, 0.7627, 0.795], ["Se", "2i", 0.1081, 0.5202, 0.7451], ["Se", "2i", 0.3777, 0.764, 0.1093], ["S", "2i", 0.1016, 0.0125, 0.7414], ["S", "2i", 0.4393, 0.2474, 0.3778]], "relaxed_in": "r²SCAN+rVV10", "starting_structure": "a calculated one from the Open Quantum Materials Database"}, "values": {"conductivity_W_per_m_K": 2.1, "conductivity_by_axis_W_per_m_K": {"a": 3.0, "b": 2.5, "c": 0.92}, "principal_conductivities_W_per_m_K": [0.88, 2.2, 3.4], "isotopically_pure_conductivity_W_per_m_K": 2.2, "conductivity_in_100_nm_grains_W_per_m_K": 1.5, "conductivity_by_axis_within_one_100_nm_grain_W_per_m_K": {"a": 2.1, "b": 1.8, "c": 0.58}, "frequency_below_which_heat_is_carried_in_100_nm_grains_cm-1": {"50%": 39, "90%": 116}, "percent_of_heat_by_the_lowest_three_branches_in_100_nm_grains": 74, "lattice_thermal_diffusivity_mm2_per_s": 1.4, "isochoric_heat_capacity_MJ_per_m3_K": 1.48, "heat_carriers": {"median_free_path_nm": 33, "median_speed_km_per_s": 1.8, "median_lifetime_ps": 16, "percent_of_heat_capacity_that_carries_half_the_heat": 1.1}, "heat_carriers_along_the_best_direction": {"median_speed_km_per_s": 1.7, "median_lifetime_ps": 14, "percent_of_heat_capacity_that_carries_half_the_heat": 0.82}, "heat_carriers_along_the_worst_direction": {"median_speed_km_per_s": 1.1, "median_lifetime_ps": 26, "percent_of_heat_capacity_that_carries_half_the_heat": 0.25}, "frequency_below_which_heat_is_carried_cm-1": {"50%": 33, "90%": 98}, "percent_of_heat_by_frequency_cm-1": {"0 to 20": 19, "20 to 40": 44, "40 to 60": 18, "60 to 80": 7, "80 to 100": 3, "100 to 120": 3, "120 to 140": 2, "over 140": 5}, "percent_of_heat_by_branch": {"1": 24, "2": 27, "3": 30, "4": 5, "5": 2, "6": 1, "7 to 36": 11}, "modes_that_carry_the_most_heat": [{"branch": 3, "at": "q = (1/9, 0, 0)", "equivalent_wavevectors": 2, "frequency_cm-1": 25, "speed_km_per_s": 4.3, "lifetime_ps": 38, "percent_of_heat": 2.6}, {"branch": 3, "at": "q = (0, 1/9, 0)", "equivalent_wavevectors": 2, "frequency_cm-1": 22, "speed_km_per_s": 3.8, "lifetime_ps": 43, "percent_of_heat": 2.1}, {"branch": 3, "at": "q = (1/9, 0, 1/9)", "equivalent_wavevectors": 2, "frequency_cm-1": 27, "speed_km_per_s": 3.6, "lifetime_ps": 48, "percent_of_heat": 1.9}, {"branch": 3, "at": "q = (0, 0, 1/9)", "equivalent_wavevectors": 2, "frequency_cm-1": 14, "speed_km_per_s": 2.6, "lifetime_ps": 74, "percent_of_heat": 1.7}, {"branch": 3, "at": "q = (0, 1/9, 1/9)", "equivalent_wavevectors": 2, "frequency_cm-1": 23, "speed_km_per_s": 3.4, "lifetime_ps": 40, "percent_of_heat": 1.5}, {"branch": 2, "at": "q = (0, 0, 1/9)", "equivalent_wavevectors": 2, "frequency_cm-1": 10, "speed_km_per_s": 2.0, "lifetime_ps": 91, "percent_of_heat": 1.2}, {"branch": 3, "at": "q = (1/9, 0, −1/9)", "equivalent_wavevectors": 2, "frequency_cm-1": 30, "speed_km_per_s": 3.9, "lifetime_ps": 26, "percent_of_heat": 1.1}, {"branch": 2, "at": "q = (0, 1/9, 0)", "equivalent_wavevectors": 2, "frequency_cm-1": 12, "speed_km_per_s": 2.2, "lifetime_ps": 65, "percent_of_heat": 1.1}], "heat_capacity_weighted_anharmonic_linewidth_percent_of_frequency": 1.5, "cubic_forces_at_classical_thermal_displacements_percent_of_harmonic": 17, "four_phonon_percent_of_heat_carrying_phonons_scattering": 7, "tunnelling_percent_of_conductivity": 4}, "ground_state": {"method": "r²SCAN+rVV10", "program": "dft", "energy_above_hull_meV_per_atom": 5, "magnetic_order": "none"}, "notes_on_the_results": {"notes": ["The direction of the lowest principal value lies 6° from the normal to a and b.", "The conductivity would be 7% higher without four-phonon scattering, and 2% lower in the relaxation-time approximation.", "Our own correction for the longest sound waves, which phono3py's mesh samples poorly, gives 11% of the conductivity.", "The grains' walls are taken to scatter every phonon. The conductivity in grains includes 0.09 W/(m K) of tunnelling, which was calculated again with the walls' scattering added to the modes' widths. The values by axis within one grain include tunnelling.", "Tunnelling isn't calculated again for the mean values without four-phonon scattering and with one isotope of each element, but is held at 0.09 W/(m K).", "By the fitted force constants, the lowest optical mode at Γ is 78 cm⁻¹, with 49% of its kinetic energy on Se (26% on Se2 and 23% on Se1), 30% on S (18% on S2 and 12% on S1) and 20% on Y; and the lowest mode of the waves that double the cell, at q = (0, 0, 1/2), is 18 cm⁻¹, moving the atoms mostly along b, with 46% of its kinetic energy on Se (26% on Se1 and 21% on Se2), 32% on Y and 14% on S (10% on S1). Under 40 cm⁻¹ the fit can be off by tens of cm⁻¹, and can hide a weak instability. A mode can be low because its atoms are heavy, so these shares needn't show which atom is held most loosely.", "A separate calculation of its harmonic spectrum, by frozen waves, found no imaginary mode at its own wavevectors."]}, "run_times": {"this_property": ["Drawing of randomly displaced supercells: 2 s on 4 vCPUs (Intel Xeon).", "r²SCAN+rVV10 single point, 146 runs: from 5 s (36 atoms, 2×2×2 k-mesh) to 26 s (60 atoms, 12 k-points) on 16 vCPUs (AMD EPYC), summing to 29 min.", "r²SCAN DFPT permittivity and Born charges with their ground state (12 atoms, 48 k-points, further k-points of its own for the field's response): 28 s on 16 vCPUs (AMD EPYC).", "phono3py and FourPhonon, phonon Boltzmann transport with three-phonon scattering and randomly sampled four-phonon processes, after a fit of force constants to given forces (12 atoms, 729 three-phonon q-points): 8.4 min on 16 vCPUs (AMD EPYC).", "Together these used 10 vCPU-hours."]}}